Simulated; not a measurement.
{"formula": "HgPdBr6", "space_group": "C2/m", "property": "band gap", "method": {"name": "HSE06, without phonons or spin–orbit coupling, but for the values that name the coupling", "program": "dft", "known_error": "In our tests on nine compounds of Pd, Pt or Ir without moments, none an oxide, fluoride or chloride, HSE06 missed the measured gap by 0.3 eV on average, either way."}, "notes": ["HSE06's band edges were sought on its k-mesh, at points where the ground state's bands lie at or near their edges, and where its own levels pointed to a narrower gap. So a place that symmetry doesn't fix is usually taken from those bands, and is only rough.", "The change that spin–orbit coupling makes to the gap is from HSE06 made self-consistent with it.", "Coordinates of k are in the reciprocal axes of the conventional cell."], "structure": {"cell": {"a": 6.727, "b": 10.723, "c": 6.593, "beta": 109.99}, "sites": [["Hg", "2a", 0, 0, 0], ["Pd", "2d", 0, 0.5, 0.5], ["Br", "4i", 0.2689, 0, 0.7255], ["Br", "8j", 0.2226, 0.3345, 0.7347]], "relaxed_in": "r²SCAN+rVV10", "starting_structure": "a calculated one from the Alexandria database"}, "values": {"band_gap_eV": 1.13, "gap_type": "indirect", "valence_top_at": "zone-boundary point k = (0, 1, 0)", "conduction_bottom_at": "near k = (0.29, 0, −0.29)", "least_direct_gap_eV": 1.32, "least_direct_gap_at": "near k = (0.32, 0, −0.31)", "band_gap_with_spin_orbit_eV": 1.1, "least_direct_gap_with_spin_orbit_eV": 1.22}, "ground_state": {"method": "r²SCAN+rVV10", "program": "dft", "energy_above_hull_meV_per_atom": 55, "band_gap_eV": 0.51, "band_gap_with_spin_orbit_eV": 0.49, "magnetic_order": "none"}, "run_times": {"this_property": ["HSE06 single point with band energies, 2 runs (8 atoms): 21 s (3×3×3 k-mesh, bands at 4 k-points) and 32 s (64 k-points, bands at 6 k-points) on 16 vCPUs (Intel Xeon).", "HSE06+SOC single point with band energies (8 atoms, 3×3×3 k-mesh, bands at 4 k-points): 85 s on 16 vCPUs (Intel Xeon).", "Together these used 37 vCPU-minutes."]}}